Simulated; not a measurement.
{"formula": "C8H11ClCoN3O5P", "space_group": "C2/m", "property": "band gap", "method": {"name": "HSE06, without phonons or spin–orbit coupling", "program": "dft", "known_error": "In our tests on 44 magnetic insulators of 3d metals, HSE06 missed the measured gap, mostly an edge of absorption, by 0.7 eV on average, and was usually too wide."}, "notes": ["The least direct gap is taken within one spin.", "Excitations within a partly filled d shell can absorb light far below this gap.", "The remaining notes are on the crystal's structure and ground state.", "r²SCAN+rVV10 can choose the wrong magnetic order, or give one to a crystal that really has none."], "caution": "The crystal's structure or ground state is in some doubt; see the notes after the results.", "values": {"band_gap_eV": 3.68, "gap_type": "between opposite spins", "valence_top_at": "Γ", "conduction_bottom_at": "Γ", "least_direct_gap_eV": 3.69, "least_direct_gap_at": "Γ"}, "structure": {"cell": {"a": 20.755, "b": 7.373, "c": 8.321, "beta": 100.53}, "sites": [["Co", "4e", 0.25, 0.25, 0], ["C", "4i", 0.0286, 0, 0.2135], ["C", "4i", 0.0974, 0, 0.715], ["C", "8j", 0.002, 0.1642, 0.7657], ["C", "8j", 0.0648, 0.163, 0.7301], ["C", "8j", 0.1264, 0.1466, 0.1336], ["P", "4i", 0.1815, 0, 0.6875], ["O", "4i", 0.1751, 0, 0.4965], ["O", "4i", 0.2836, 0, 0.4002], ["O", "4i", 0.3994, 0, 0.6423], ["O", "8j", 0.214, 0.1738, 0.7592], ["N", "4i", 0.0908, 0, 0.1646], ["N", "8j", 0.18, 0.0927, 0.086], ["H", "4i", 0.2195, 0, 0.4573], ["H", "8j", 0.0218, 0.2926, 0.2224], ["H", "8j", 0.0895, 0.291, 0.72], ["H", "8j", 0.1259, 0.3998, 0.4107], ["H", "8j", 0.1131, 0.2866, 0.1448], ["H", "8j", 0.2137, 0.3922, 0.6677], ["Cl", "4i", 0.3265, 0, 0.0404]], "relaxed_in": "r²SCAN+rVV10", "starting_structure": "a measured one from the Crystallography Open Database"}, "ground_state": {"method": "r²SCAN+rVV10", "program": "dft", "energy_above_hull_meV_per_atom": 214, "band_gap_eV": 1.58, "magnetic_order": "ferromagnetic", "kind_of_order_is_decided_in_this_method": false}, "notes_on_the_results": {"notes": ["The valence top is in the majority spin, and the conduction bottom in the other.", "The remaining notes are on the crystal's structure and ground state.", "The magnetic order is undecided, since the lowest states are too close to rank with confidence."]}, "run_times": {"this_property": ["HSE06 single point with band energies (60 atoms, 15 k-points, bands at 5 k-points, spin-polarised): 2.5 min on 16 vCPUs (AMD EPYC)."]}}